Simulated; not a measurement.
{"formula": "BiMgO3", "space_group": "Pnma", "property": "Seebeck coefficient against doping and temperature", "of": {"carriers": "holes"}, "method": {"name": "Boltzmann equation at a constant relaxation time, on r²SCAN's bands with spin–orbit coupling", "program": "The DFT code and BoltzTraP2 26.3.1", "known_error": "In our tests on six undoped semimetals at 300 K, it had the wrong sign in four, and missed the measured coefficients by 9 to 177 μV/K. In later tests with the DFT code on ScAs and WSi₂, whose bands overlap by over 1 eV, it had the right signs, and missed their small coefficients by up to 7 μV/K. Our only test on a doped crystal whose bands overlap by over 0.1 eV in r²SCAN was Cu₃SbSe₄, which is really a semiconductor, and there it missed measured coefficients by up to 340 μV/K."}, "notes": ["BoltzTraP2 interpolated the bands from 755 k-points that symmetry leaves distinct, and misses further points near the edges by about 3 meV.", "Each mass is that of one parabolic band with as many holes and the same conductivity or Seebeck coefficient. Those are of the holes alone, and count the undoped crystal's own among them.", "The values without an axis are for grains of all orientations side by side.", "While one sign of carrier conducts, the coefficient depends on how the relaxation time changes with energy, and not on its length. The second set of values has scattering in proportion to the density of states, which in doped crystals missed measurements by more, nearly always falling short, and sometimes had the wrong sign. Among undoped semimetals it had the measured sign in CoSi, NbP, NbAs, TaAs and ScAs, but on r²SCAN's bands not in Fe₂VAl.", "Doping only moves the Fermi level in the static crystal's bands, which is crude at 10²¹ per cm³. Phonon drag and polarons are left out, and whether the crystal can be so doped or so heated isn't calculated."], "caution": "Some of these results are doubtful; see the notes after them.", "structure": {"cell": {"a": 5.641, "b": 7.894, "c": 5.34}, "sites": [["Bi", "4c", 0.0555, 0.25, 0.4777], ["Mg", "4a", 0, 0, 0], ["O", "4c", 0.4328, 0.25, 0.6412], ["O", "8d", 0.1881, 0.5689, 0.6846]], "relaxed_in": "r²SCAN", "starting_structure": "a calculated one from the Open Quantum Materials Database"}, "values": {"net_doping_per_cm3": [1e+18, 1e+19, 1e+20, 1e+21], "seebeck_coefficient_microvolt_per_K": {"300 K": [1, 2, 8, 35], "600 K": [0, 0, 2, 19], "900 K": [1, 1, 2, 9]}, "seebeck_coefficient_with_scattering_by_density_of_states_microvolt_per_K": {"300 K": [11, 11, 11, 9], "600 K": [10, 10, 10, 7], "900 K": [11, 11, 10, 7]}, "seebeck_coefficient_by_axis_microvolt_per_K": {"a": {"300 K": [13, 13, 19, 38], "600 K": [11, 12, 13, 23], "900 K": [10, 10, 10, 11]}, "b": {"300 K": [4, 4, 8, 28], "600 K": [7, 7, 9, 22], "900 K": [14, 14, 15, 22]}, "c": {"300 K": [-92, -92, -82, 36], "600 K": [-80, -80, -76, -18], "900 K": [-56, -56, -54, -25]}}, "conductivity_over_relaxation_time_1e18_per_ohm_m_s": {"300 K": [38, 38, 39, 49], "600 K": [49, 49, 49, 52], "900 K": [54, 54, 54, 55]}, "conductivity_over_relaxation_time_by_axis_1e18_per_ohm_m_s": {"a": {"300 K": [76, 76, 77, 100], "600 K": [96, 96, 96, 100], "900 K": [100, 100, 100, 110]}, "b": {"300 K": [29, 29, 29, 35], "600 K": [34, 34, 35, 37], "900 K": [38, 38, 38, 39]}, "c": {"300 K": [10, 9.9, 9.4, 8.8], "600 K": [18, 17, 17, 15], "900 K": [23, 23, 23, 21]}}, "undoped_seebeck_coefficient_microvolt_per_K": {"300 K": 1, "600 K": 0, "900 K": 1}, "undoped_seebeck_coefficient_with_scattering_by_density_of_states_microvolt_per_K": {"300 K": 11, "600 K": 10, "900 K": 11}, "undoped_seebeck_coefficient_by_axis_microvolt_per_K": {"a": {"300 K": 12, "600 K": 11, "900 K": 10}, "b": {"300 K": 4, "600 K": 7, "900 K": 14}, "c": {"300 K": -92, "600 K": -80, "900 K": -56}}, "undoped_conductivity_over_relaxation_time_1e18_per_ohm_m_s": {"300 K": 38, "600 K": 49, "900 K": 54}, "undoped_conductivity_over_relaxation_time_by_axis_1e18_per_ohm_m_s": {"a": {"300 K": 76, "600 K": 96, "900 K": 100}, "b": {"300 K": 29, "600 K": 34, "900 K": 38}, "c": {"300 K": 10, "600 K": 18, "900 K": 23}}, "undoped_carriers_of_each_sign_per_cm3": {"300 K": 3.5e+20, "600 K": 7.5e+20, "900 K": 1.2e+21}, "fermi_level_below_the_valence_band_top_eV": {"300 K": [0.06, 0.06, 0.06, 0.12], "600 K": [0.06, 0.06, 0.07, 0.11], "900 K": [0.07, 0.07, 0.07, 0.11]}, "conductivity_mass_in_electron_masses": {"300 K": [0.57, 0.57, 0.58, 0.72], "600 K": [0.88, 0.88, 0.89, 1.0], "900 K": [1.3, 1.3, 1.3, 1.4]}, "seebeck_mass_in_electron_masses": {"300 K": [2.8, 2.8, 2.8, 2.6], "600 K": [2.4, 2.4, 2.4, 2.2], "900 K": [2.0, 2.0, 2.0, 1.9]}, "highest_power_factor_over_relaxation_time_1e10_W_per_m_K2_s": {"300 K": 6.1, "600 K": 1.9, "900 K": 0.45}, "doping_at_that_power_factor_per_cm3": {"300 K": 1e+21, "600 K": 1e+21, "900 K": 1e+21}, "seebeck_coefficient_at_that_power_factor_microvolt_per_K": {"300 K": 35, "600 K": 19, "900 K": 9}, "overlap_of_these_bands_eV": 0.14}, "ground_state": {"method": "r²SCAN", "program": "dft", "energy_above_hull_meV_per_atom": 86, "magnetic_order": "none"}, "notes_on_the_results": {"notes": ["The undoped crystal's own electrons and holes change the coefficient by 10 μV/K or more up to 10²¹ per cm³ at 300 K, up to 10²¹ at 600 K and up to 10²¹ at 900 K, and the second set's often at heavier doping and lower temperature too. Those values hang on the overlap, and on giving electrons and holes the same relaxation time. r²SCAN can close a real gap. HSE06 gives these bands no gap.", "The bands have an overlap of 0.14 eV, against an overlap of 0.16 eV without spin–orbit coupling. A narrow gap or an overlap can change much with the method, and these results with it.", "Within 0.3 eV of their top, the valence bands have maxima at a point near k = (0.32, 0.04, 0.01) (2 valleys) and at the zone-boundary point k = (0.5, 0.5, 0.5) (one valley, shared by 2 bands). Here k is in the reciprocal axes of the conventional cell. Valleys with a barrier of under 15 meV between them count as one.", "If the real crystal has a gap, even HSE06 may leave it too narrow or closed, since the structure was relaxed without one, which can move the bonds that set it.", "The undoped values hang on the overlap, and the coefficient above all on the assumption that electrons and holes have the same relaxation time.", "The highest power factor is sought among the dopings of 10¹⁷ to 10²¹ per cm³ that give the coefficient the carriers' own sign, and leave the Fermi level within 0.5 eV of the overlap. At 300, 600 and 900 K it is still rising at one of those limits. At 300, 600 and 900 K its coefficient is under 100 μV/K in size, so the carriers' own conduction of heat would leave a poor thermoelectric.", "The remaining notes are on the crystal's structure and ground state.", "By the formula's charges, its Bi has a partly filled s shell, so in the real crystal those ions may split into two valences and open a gap. In our tests BaBiO₃, SrBiO₃ and BiO₂ were metals with one Bi site, but had gaps in lower forms with two."]}, "run_times": {"this_property": ["r²SCAN+SOC single point with band energies, 6 runs (20 atoms, 240 k-points): from 53 s (bands at 42 k-points) to 2.7 min (bands at 228 k-points) on 16 vCPUs, summing to 12 min.", "BoltzTraP2, band interpolation and Boltzmann transport (20 atoms, 4 bands, 755 irreducible k-points): 14 s on 4 vCPUs (AMD EPYC).", "BoltzTraP2, band interpolation and search for valleys (20 atoms, 4 bands, 755 irreducible k-points): 13 s on 4 vCPUs (AMD EPYC).", "Together these used 3.1 vCPU-hours."]}}